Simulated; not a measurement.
{"formula": "ZrAsSe", "space_group": "P4/nmm", "property": "orbital make-up of the electronic states", "method": {"name": "r²SCAN, with Löwdin's projections of the states", "program": "our DFT code", "known_error": "In our tests on 61 crystals, our DFT code and VASP agreed within 0.05 eV on a centre and 1 point on a share nine times in ten, but another choice of orbitals often changes a share by 10 to 60% of itself, and typically moves a centre by 0.1 eV, or by 0.3 for an early metal's d and 0.7 for a metal's p."}, "notes": ["Our DFT code projects the states on free atoms' orbitals, made orthogonal by Löwdin's method, and our own script averages over energy, so counts and shares are approximate.", "A shell's centre is the mean energy of the middle 80% of its filled states, over all its element's atoms, and its marks are the means around their 10% and 90% points. Its count includes its share of the bonds, so a formally empty shell has one too.", "Energies are from the Fermi level, and states are counted down to −17 eV. A shell may have gaps between its marks, so its centre is a mean and needn't be a level. Weight in a distant band can pull a mark far out, and the centre too.", "Densities of states are of both spins, and are converged to about 5%, except beside narrow peaks and in dips. Those at the Fermi level are averaged over about 0.1 eV, so beside a steep edge they take in its tail.", "The rest of the states lies in shells that aren't named, such as most elements' outer s, or in no orbital, as between the atoms. Most metals' empty p shells aren't projected on, so their neighbours' counts and shares take in part of that weight.", "These states are calculated without spin–orbit coupling, which would split Se 4p."], "caution": "The crystal's structure or ground state is in some doubt; see the notes after the results.", "values": {"filled_shells": {"Zr 4d": {"electrons_per_atom": 2.9, "centre_eV": null, "lower_mark_eV": null, "upper_mark_eV": -0.8}, "As 4s": {"electrons_per_atom": 1.6, "centre_eV": -11.81, "lower_mark_eV": -14.4, "upper_mark_eV": -5.4}, "As 4p": {"electrons_per_atom": 3.4, "centre_eV": -4.53, "lower_mark_eV": null, "upper_mark_eV": -1.8}, "Se 4p": {"electrons_per_atom": 4.6, "centre_eV": -4.4, "lower_mark_eV": -6.4, "upper_mark_eV": -2.5}}, "states_at_the_fermi_level_per_eV_per_atom": 0.36, "mean_states_per_eV_per_atom_in_ranges_from_the_fermi_level": {"−1.5 to 0 eV": 0.2, "−0.3 to 0 eV": 0.32, "0 to 0.3 eV": 0.43, "0 to 1.5 eV": 0.82}, "shares_at_the_fermi_level_percent": {"Zr 4d": 68, "As 4p": 13, "Se 4p": 9, "As 4s": 3, "the rest": 6}, "states_at_the_fermi_level_per_eV_per_atom_of_its_element": {"Zr 4d": 0.73, "As 4s": 0.037, "As 4p": 0.14, "Se 4p": 0.094}}, "structure": {"origin_choice": 2, "cell": {"a": 3.85, "c": 8.039}, "sites": [["Zr", "2c", 0.25, 0.25, 0.2567], ["As", "2a", 0.75, 0.25, 0], ["Se", "2c", 0.25, 0.25, 0.6249]], "relaxed_in": "r²SCAN", "starting_structure": "a calculated one from the Alexandria database"}, "ground_state": {"method": "r²SCAN", "program": "our DFT code", "energy_above_hull_meV_per_atom": 89, "magnetic_order": "none"}, "notes_on_the_results": {"notes": ["Part of Zr 4d lies far down, among the s bands, which pull its lower mark down to −9.8 eV, and can pull its centre too, which comes out at −3.90 eV, so neither is given as a value.", "Part of As 4p lies far down, among the s bands, which pull its lower mark down to −8.9 eV, so that isn't given as a value.", "Within 1.5 eV of the Fermi level the density of states, per eV and atom and averaged over about 0.1 eV, is highest (1.19) at +1.10 eV. Within 1.5 eV of the Fermi level it is lowest (0.14) at −1.05 eV.", "The remaining notes are on the crystal's structure and ground state.", "The crystal lies 89 meV per atom above another structure of this formula, one from Alexandria in space group Immm."]}, "run_times": {"this_property": ["Our DFT code, r²SCAN single point with density of states (6 atoms, 405 k-points, 2,312-point k-mesh for the density of states): 52 s on 4 vCPUs (Intel Xeon)."]}}